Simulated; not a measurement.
{"material": "amorphous SiO₂/largely crystalline HfO₂ with an oxide layer of 50% Li and 50% Sc", "family": "dipole layers between amorphous silica and largely crystalline hafnia", "design": {"dopant": "Sc", "codopant": "Li", "share": 50}, "added_cations_1e14_per_cm2": {"Li": 3.63, "Sc": 3.63}, "method": "Learned potentials made this structure. NEP89 quenched the two films, and PET-MAD relaxed them, and then, with every mass set to 25 u, melted the middle of the stack at 5000 K, held it at 3200 K for 4.5 ps, cooled it to 1400 K in 9 ps and then to 100 K, and relaxed it. r²SCAN at 500 eV (PAW, Γ point, dipole correction) then relaxed it for up to 12 steps, towards 0.12 eV/Å. Atoms tagged 0 stayed where the potentials put them, and those tagged 2 moved as one body. The undoped stacks' and crystalline oxides' values were calculated beforehand in the DFT code, with the same PAW files. A threshold shift is the vacuum step of a blank, which is the same stack with a layer of HfO₂, less this stack's.", "check_against_measurements": "This method missed its check: for six elements, differences between mean shifts were 0.32 V off, where 0.25 was allowed and predicting no change gives 0.44. That supports a large change's direction, and not its size. The other quantities are unchecked. No measured shift was compared for Li. Measured with Sc alone, in other stacks: −0.05 V for a whole film of its oxide, with fixed charge taken out (Adachi et al., ECS Transactions 11(4), 157, 2007).", "limits": "There is no silicon channel, gate metal or fixed charge, and the layer was put at the interface by hand. The potentials have no explicit long-range electrostatics. PET-MAD's energies favour large dipoles more than r²SCAN's do, so it probably exaggerates differences between layers. The slab's free faces can set its gap. The melt's height is fixed by an assumed volume for each oxide, which the added thickness mostly repeats.", "note": "This is one small glass. Its step scatters from glass to glass by 0.6 to 1.2 V, depending on the layer, so only the mean of many is a prediction. A state's shares are as the DFT code divides it among the atoms, and another division would give other shares.", "zero_of_the_shifts": "The blank only adds HfO₂ to HfO₂, which should shift nothing, yet its vacuum step lies 0.26 ± 0.05 V from that of the stack with no layer, for an unknown cause. So the zero of these shifts is unsure by about that much, and those from the blank were mostly more negative than the measured ones.", "threshold_shift_of_all_cells_V": {"mean": -0.654, "standard_error": 0.082, "cells": 128, "mean_from_the_stack_with_no_layer": -0.389}, "r2SCAN": {"vacuum_step_hafnia_less_silica_eV": -0.615, "slab_gap_eV": 4.014, "highest_filled_state_shares": {"O": 0.94, "Si": 0.02, "Hf": 0.02, "Li": 0.0, "Sc": 0.02}, "lowest_empty_state_shares": {"O": 0.4, "Si": 0.0, "Hf": 0.6, "Li": 0.0, "Sc": 0.0}, "threshold_shift_V": -0.944, "largest_force_left_eV_per_angstrom": 0.059, "dopants": {"Li": {"effective_coordination_number": 2.74, "oxygen_bond_angstrom": 1.871, "share_of_its_oxygens_on_Si": 0.36, "share_of_its_oxygens_on_Hf": 0.55}, "Sc": {"effective_coordination_number": 4.84, "oxygen_bond_angstrom": 2.086, "share_of_its_oxygens_on_Si": 0.35, "share_of_its_oxygens_on_Hf": 0.75}}, "Si_O_Si_bridges": 42, "oxygens_on_one_Si": 12, "O_O_bonds": 0}, "structure_from_the_learned_potentials": {"cell_angstrom": [10.5, 10.5, 28.0], "elements": "O O Si O O O O Si Si O O Si O O O Si O O Si Si Si O O Si O O O Si O O Si Si O O O O O Si Si O O O Si Si O O Si O O Si O O O O O O O O O Si O Si Si O O O O Si Si O O Si O Hf O Hf O Hf Hf O O Hf Hf O O O O Hf O O O O O O O Hf O Hf O Hf O Hf O O Hf O O Hf O O O Hf O Hf O O O O O Hf O O O Hf O O O O Hf Hf O Hf Hf Hf O O O Hf O O O O O Hf Li O O O O O O O Sc Sc Sc Li O Li Li Sc", "tags": "0111010001010011100100100000110011000100101011101110101000011010111101111122111211212222112221121111121221112222222211111211121212211212222112221111111111111111", "positions_angstrom": [[2.293, 9.936, 7.242], [7.739, 0.622, 10.198], [5.375, 8.009, 12.107], [2.397, 5.495, 10.742], [10.026, 10.475, 7.447], [8.111, 4.976, 13.124], [7.614, 9.796, 6.138], [3.198, 8.731, 6.647], [0.568, 2.601, 8.715], [3.715, 1.199, 12.637], [9.346, 1.275, 5.35], [3.811, 0.053, 11.479], [1.461, 1.271, 8.723], [9.196, 4.045, 5.482], [4.469, 3.43, 13.58], [6.882, 6.484, 9.772], [6.7, 8.83, 12.543], [6.15, 9.936, 8.294], [1.002, 10.329, 8.141], [3.93, 3.571, 15.143], [3.392, 6.002, 7.524], [3.493, 7.612, 7.8], [3.178, 2.122, 15.418], [0.441, 7.893, 5.847], [5.853, 1.203, 6.332], [0.282, 7.858, 7.489], [1.754, 5.787, 7.59], [6.083, 5.442, 6.789], [8.002, 7.616, 9.755], [5.015, 0.47, 10.483], [0.398, 6.431, 8.299], [9.341, 2.633, 6.271], [7.529, 5.102, 10.482], [3.664, 3.264, 10.926], [2.081, 8.043, 5.575], [0.166, 2.857, 7.173], [4.703, 9.292, 6.166], [2.966, 4.272, 9.851], [6.062, 10.117, 6.677], [10.09, 9.16, 5.266], [4.257, 9.633, 14.463], [6.029, 2.026, 8.793], [4.02, 8.017, 14.627], [9.2, 10.286, 6.042], [0.487, 9.545, 9.505], [1.538, 3.7, 9.308], [0.788, 10.059, 11.048], [9.614, 5.577, 7.703], [10.154, 0.772, 11.428], [3.355, 2.833, 12.522], [9.67, 2.403, 9.482], [6.267, 6.156, 8.232], [4.713, 7.212, 13.39], [4.55, 5.86, 6.322], [2.29, 0.103, 10.923], [10.116, 6.56, 5.335], [7.469, 5.895, 6.016], [5.995, 3.833, 6.793], [8.076, 2.392, 7.25], [6.243, 0.584, 9.485], [4.121, 9.004, 11.747], [9.087, 5.544, 6.127], [8.934, 1.632, 10.68], [3.85, 4.76, 8.493], [0.524, 8.863, 12.037], [10.094, 4.761, 11.309], [5.698, 6.994, 10.839], [0.859, 5.804, 11.211], [6.465, 2.39, 7.275], [8.454, 2.801, 11.702], [0.378, 6.694, 9.872], [8.506, 4.478, 11.636], [3.328, 1.758, 18.441], [7.89, 0.709, 18.492], [4.664, 0.456, 20.725], [8.156, 1.717, 22.304], [1.152, 0.277, 13.944], [1.46, 0.778, 18.565], [0.489, 7.965, 13.851], [6.402, 2.868, 22.732], [4.66, 9.619, 17.106], [4.706, 3.419, 18.348], [9.902, 4.303, 21.201], [9.918, 10.194, 18.787], [4.663, 5.705, 20.719], [9.909, 0.427, 22.678], [1.153, 0.461, 20.72], [4.658, 6.965, 22.301], [9.794, 4.786, 18.911], [7.773, 10.025, 16.847], [9.912, 8.118, 22.73], [8.159, 8.433, 20.917], [4.661, 8.432, 20.912], [6.445, 9.677, 19.078], [8.306, 5.068, 16.571], [4.657, 1.717, 22.304], [0.85, 7.58, 17.684], [1.466, 5.7, 18.49], [9.911, 8.953, 15.297], [8.418, 6.139, 14.705], [2.889, 9.683, 19.121], [1.154, 1.718, 22.302], [8.494, 7.58, 17.89], [1.153, 3.185, 20.911], [1.155, 6.968, 22.297], [8.43, 2.152, 17.293], [10.357, 6.238, 14.927], [9.87, 8.791, 17.258], [6.413, 0.427, 22.675], [4.656, 3.179, 20.909], [2.906, 5.676, 22.663], [9.909, 9.555, 21.204], [8.152, 5.711, 20.72], [2.905, 4.298, 21.198], [8.153, 3.184, 20.913], [1.148, 5.708, 20.717], [1.02, 4.78, 16.822], [2.984, 4.332, 19.081], [6.386, 4.352, 19.081], [2.718, 0.277, 15.062], [3.087, 6.847, 18.457], [2.906, 8.115, 22.729], [1.735, 10.238, 16.811], [4.656, 0.248, 18.677], [8.954, 7.674, 13.306], [6.407, 5.676, 22.677], [6.159, 6.845, 18.286], [6.406, 8.117, 22.734], [7.865, 5.728, 18.48], [6.412, 9.551, 21.206], [8.164, 0.46, 20.722], [9.884, 3.584, 17.014], [6.325, 8.345, 17.068], [6.405, 4.302, 21.203], [10.275, 3.148, 15.022], [9.904, 2.869, 22.73], [2.906, 0.426, 22.671], [8.158, 6.965, 22.305], [2.905, 2.867, 22.729], [4.932, 3.701, 16.427], [7.236, 7.699, 15.354], [1.158, 8.435, 20.907], [9.903, 5.677, 22.673], [2.909, 9.551, 21.204], [4.66, 6.832, 19.31], [4.559, 7.478, 16.053], [2.979, 4.853, 15.098], [8.63, 0.661, 14.06], [6.016, 1.739, 18.498], [2.353, 8.065, 14.862], [0.492, 2.318, 18.073], [1.072, 6.303, 12.723], [8.004, 9.251, 14.158], [2.862, 8.308, 17.271], [10.275, 1.633, 13.64], [7.96, 1.294, 15.681], [1.83, 3.177, 12.983], [8.183, 8.053, 11.595], [9.261, 8.646, 9.002], [1.18, 4.671, 14.514]]}, "structure_after_r2SCAN": {"cell_angstrom": [10.5, 10.5, 28.0], "elements": "O O Si O O O O Si Si O O Si O O O Si O O Si Si Si O O Si O O O Si O O Si Si O O O O O Si Si O O O Si Si O O Si O O Si O O O O O O O O O Si O Si Si O O O O Si Si O O Si O Hf O Hf O Hf Hf O O Hf Hf O O O O Hf O O O O O O O Hf O Hf O Hf O Hf O O Hf O O Hf O O O Hf O Hf O O O O O Hf O O O Hf O O O O Hf Hf O Hf Hf Hf O O O Hf O O O O O Hf Li O O O O O O O Sc Sc Sc Li O Li Li Sc", "tags": "0111010001010011100100100000110011000100101011101110101000011010111101111122111211212222112221121111121221112222222211111211121212211212222112221111111111111111", "positions_angstrom": [[2.293, 9.936, 7.242], [7.781, 0.58, 10.137], [5.41, 7.936, 11.99], [2.455, 5.444, 10.732], [10.026, 10.475, 7.447], [8.107, 4.934, 12.99], [7.614, 9.796, 6.138], [3.198, 8.731, 6.647], [0.568, 2.601, 8.715], [3.72, 1.117, 12.61], [9.346, 1.275, 5.35], [3.855, -0.025, 11.434], [1.461, 1.271, 8.723], [9.196, 4.045, 5.482], [4.538, 3.379, 13.408], [6.96, 6.429, 9.721], [6.713, 8.786, 12.421], [6.15, 9.936, 8.294], [1.002, 10.329, 8.141], [3.99, 3.567, 14.959], [3.392, 6.002, 7.524], [3.493, 7.612, 7.8], [3.218, 2.135, 15.261], [0.441, 7.893, 5.847], [5.853, 1.203, 6.332], [0.282, 7.858, 7.489], [1.754, 5.787, 7.59], [6.083, 5.442, 6.789], [8.077, 7.565, 9.682], [5.08, 0.481, 10.517], [0.398, 6.431, 8.299], [9.341, 2.633, 6.271], [7.614, 5.019, 10.347], [3.693, 3.158, 10.817], [2.081, 8.043, 5.575], [0.166, 2.857, 7.173], [4.703, 9.292, 6.166], [2.986, 4.227, 9.822], [6.062, 10.117, 6.677], [10.09, 9.16, 5.266], [4.24, 9.53, 14.212], [6.029, 2.026, 8.793], [4.03, 7.922, 14.462], [9.2, 10.286, 6.042], [0.507, 9.513, 9.472], [1.535, 3.706, 9.287], [0.846, 10.02, 11.005], [9.614, 5.577, 7.703], [10.205, 0.729, 11.343], [3.39, 2.763, 12.413], [9.661, 2.391, 9.447], [6.267, 6.156, 8.232], [4.721, 7.113, 13.233], [4.55, 5.86, 6.322], [2.346, 0.059, 10.846], [10.116, 6.56, 5.335], [7.469, 5.895, 6.016], [5.995, 3.833, 6.793], [8.076, 2.392, 7.25], [6.265, 0.583, 9.477], [4.156, 8.906, 11.551], [9.087, 5.544, 6.127], [8.964, 1.583, 10.637], [3.85, 4.76, 8.493], [0.593, 8.798, 11.949], [10.147, 4.68, 11.243], [5.773, 6.897, 10.772], [0.904, 5.733, 11.166], [6.465, 2.39, 7.275], [8.487, 2.743, 11.659], [0.427, 6.664, 9.869], [8.552, 4.415, 11.537], [3.368, 1.715, 18.201], [7.936, 0.646, 18.23], [4.719, 0.394, 20.452], [8.211, 1.656, 22.031], [1.205, 0.258, 13.772], [1.515, 0.742, 18.311], [0.513, 7.903, 13.75], [6.457, 2.807, 22.46], [4.705, 9.643, 16.798], [4.764, 3.367, 18.116], [9.957, 4.242, 20.929], [9.951, 10.136, 18.554], [4.718, 5.644, 20.446], [9.964, 0.365, 22.405], [1.207, 0.399, 20.448], [4.713, 6.903, 22.028], [9.847, 4.732, 18.667], [7.795, 9.983, 16.574], [9.966, 8.057, 22.458], [8.214, 8.372, 20.645], [4.715, 8.371, 20.64], [6.48, 9.616, 18.801], [8.317, 4.992, 16.372], [4.711, 1.656, 22.031], [0.885, 7.518, 17.458], [1.516, 5.648, 18.246], [9.94, 8.964, 15.108], [8.426, 6.092, 14.561], [2.953, 9.622, 18.849], [1.208, 1.656, 22.03], [8.539, 7.527, 17.634], [1.208, 3.123, 20.638], [1.21, 6.907, 22.025], [8.481, 2.087, 17.048], [10.349, 6.211, 14.832], [9.922, 8.738, 17.048], [6.467, 0.366, 22.403], [4.71, 3.118, 20.636], [2.96, 5.614, 22.39], [9.963, 9.494, 20.932], [8.206, 5.649, 20.448], [2.959, 4.237, 20.926], [8.208, 3.122, 20.64], [1.202, 5.647, 20.445], [1.081, 4.698, 16.587], [3.043, 4.286, 18.81], [6.441, 4.302, 18.82], [2.798, 0.281, 14.841], [3.12, 6.814, 18.238], [2.961, 8.054, 22.456], [1.774, 10.205, 16.567], [4.702, 0.212, 18.404], [8.995, 7.63, 13.159], [6.461, 5.614, 22.404], [6.213, 6.824, 18.099], [6.461, 8.056, 22.462], [7.9, 5.695, 18.253], [6.466, 9.489, 20.934], [8.219, 0.398, 20.449], [9.905, 3.537, 16.809], [6.354, 8.31, 16.861], [6.459, 4.241, 20.93], [10.277, 3.144, 14.815], [9.958, 2.808, 22.458], [2.961, 0.365, 22.398], [8.212, 6.904, 22.032], [2.96, 2.806, 22.456], [5.026, 3.695, 16.209], [7.262, 7.652, 15.163], [1.213, 8.374, 20.634], [9.957, 5.615, 22.4], [2.964, 9.49, 20.931], [4.695, 6.769, 19.056], [4.61, 7.432, 15.888], [3.061, 4.858, 14.877], [8.664, 0.628, 13.862], [6.074, 1.69, 18.247], [2.378, 7.944, 14.736], [0.516, 2.261, 17.85], [1.104, 6.222, 12.673], [8.044, 9.22, 14.018], [2.882, 8.281, 17.064], [10.306, 1.608, 13.496], [7.956, 1.274, 15.45], [1.871, 3.129, 12.846], [8.222, 8.02, 11.496], [9.254, 8.695, 8.938], [1.218, 4.647, 14.391]]}, "run_times": ["melt and quench of 2 cells with the learned potential PET-MAD, 64 runs (160 atoms): 2,253 to 5,041 s each on 4 vCPUs (AMD EPYC, Intel Xeon).", "r²SCAN relaxation, 128 runs (160 atoms): 98 to 742 s each on 16 vCPUs (AMD EPYC, Intel Xeon).", "HSE06 single point, 4 runs (160 atoms): 437 to 565 s each on 16 vCPUs (AMD EPYC)."]}